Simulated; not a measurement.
{"formula": "NiPd2Cu", "space_group": "Fm-3m", "property": "orbital make-up of the electronic states", "method": {"name": "r²SCAN, with Löwdin's projections of the states", "program": "our DFT code", "known_error": "In our tests on 61 crystals, our DFT code and VASP agreed within 0.05 eV on a centre and 1 point on a share nine times in ten, but another choice of orbitals often changes a share by 10 to 60% of itself, and typically moves a centre by 0.1 eV, or by 0.3 for an early metal's d and 0.7 for a metal's p."}, "notes": ["Our DFT code projects the states on free atoms' orbitals, made orthogonal by Löwdin's method, and our own script averages over energy, so counts and shares are approximate.", "A shell's centre is the mean energy of the middle 80% of its filled states, over all its element's atoms, and its marks are the means around their 10% and 90% points. Its count includes its share of the bonds, so a formally empty shell has one too.", "Energies are from the Fermi level, and states are counted down to −12 eV. A shell may have gaps between its marks, so its centre is a mean and needn't be a level. Weight in a distant band can pull a mark far out, and the centre too.", "Densities of states are of both spins, and are converged to about 5%, except beside narrow peaks and in dips. Those at the Fermi level are averaged over about 0.1 eV, so beside a steep edge they take in its tail.", "The rest of the states lies in shells that aren't named, such as most elements' outer s, or in no orbital, as between the atoms. Most metals' empty p shells aren't projected on, so their neighbours' counts and shares take in part of that weight.", "The remaining notes are on the crystal's structure and ground state.", "r²SCAN can give a metal moments that are too large, or that the real one lacks, and can choose the wrong order."], "structure": {"cell": {"a": 5.94}, "sites": [["Ni", "4a", 0, 0, 0], ["Pd", "8c", 0.25, 0.25, 0.25], ["Cu", "4b", 0.5, 0.5, 0.5]], "relaxed_in": "r²SCAN", "starting_structure": "a calculated one from the Alexandria database"}, "values": {"filled_shells": {"Ni 3d": {"electrons_per_atom": 8.7, "centre_eV": -1.91, "lower_mark_eV": -4.1, "upper_mark_eV": -0.5}, "Pd 4d": {"electrons_per_atom": 9.4, "centre_eV": -2.96, "lower_mark_eV": -4.9, "upper_mark_eV": -0.9}, "Cu 3d": {"electrons_per_atom": 9.8, "centre_eV": -2.25, "lower_mark_eV": -4.1, "upper_mark_eV": -1.0}}, "states_at_the_fermi_level_per_eV_per_atom": 0.91, "mean_states_per_eV_per_atom_in_ranges_from_the_fermi_level": {"−1.5 to 0 eV": 1.91, "−0.3 to 0 eV": 0.8, "0 to 0.3 eV": 0.83, "0 to 1.5 eV": 0.43}, "shares_at_the_fermi_level_percent": {"Ni 3d": 55, "Pd 4d": 28, "Cu 3d": 5, "the rest": 12}, "states_at_the_fermi_level_per_eV_per_atom_of_its_element": {"Ni 3d": 1.99, "Pd 4d": 0.51, "Cu 3d": 0.2}}, "ground_state": {"method": "r²SCAN", "program": "our DFT code", "energy_above_hull_meV_per_atom": 45, "magnetic_order": "ferromagnetic"}, "notes_on_the_results": {"notes": ["Within 1.5 eV of the Fermi level the density of states, per eV and atom and averaged over about 0.1 eV, is highest (3.53) at the lower end of that range. Within 1.5 eV of the Fermi level it is lowest (0.22) at +0.75 eV."]}, "run_times": {"this_property": ["Our DFT code, r²SCAN single point with density of states (4 atoms, 10×10×10 k-mesh, 19×19×19 k-mesh for the density of states, spin-polarised): 46 s on 4 vCPUs (Intel Xeon)."]}}